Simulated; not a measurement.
{"formula": "NaTl3Zn2F8", "space_group": "P-3m1", "property": "effective masses", "method": {"name": "r²SCAN without spin–orbit coupling or phonons, as the bare bands' conductivity masses, averaged over each edge's carriers at 300 K", "program": "The DFT code and BoltzTraP2 26.3.1"}, "notes": ["A carrier's mass is the harmonic mean over directions.", "The distance to the next band is the least at one k-point, among the states within 0.1 eV of the edge.", "Spin–orbit coupling on its heavy atoms can change the masses markedly.", "The remaining notes are on the crystal's structure and ground state.", "Without spin–orbit coupling, the gap in r²SCAN of a halide of Tl or Pb is typically about 10% too narrow.", "With spin–orbit coupling a gap in r²SCAN is usually too narrow, so it needn't be nearer the real one than the gap without."], "caution": "Some of these results are doubtful; see the notes after them.", "values": {"electron_mass_mₑ": 0.64, "electron_masses_by_direction_mₑ": {"in the ab plane": 0.73, "along c": 0.5}, "electron_density_of_states_mass_mₑ": 1.4, "effective_density_of_conduction_states_at_300_K_per_cm3": 4.2e+19, "conduction_bottom_at": "L", "distance_to_the_next_conduction_band_eV": 0.93, "hole_mass_mₑ": 4.0, "hole_masses_by_direction_mₑ": {"in the ab plane": 3.6, "along c": 5.2}, "hole_density_of_states_mass_mₑ": 10, "effective_density_of_valence_states_at_300_K_per_cm3": 8.3e+20, "valence_top_at": "H", "distance_to_the_next_valence_band_eV": 0.0}, "structure": {"cell": {"a": 5.981, "c": 7.711}, "sites": [["Na", "1a", 0, 0, 0], ["Tl", "1b", 0, 0, 0.5], ["Tl", "2d", "1/3", "2/3", 0.1444], ["Zn", "2d", "1/3", "2/3", 0.7063], ["F", "2d", "1/3", "2/3", 0.4639], ["F", "6i", 0.1652, 0.8348, 0.8062]], "relaxed_in": "r²SCAN", "starting_structure": "a calculated one from the Alexandria database"}, "ground_state": {"method": "r²SCAN", "program": "dft", "energy_above_hull_meV_per_atom": 62, "magnetic_order": "none"}, "notes_on_the_results": {"notes": ["Two bands meet at the valence top, to within 5 meV.", "HSE06 puts the valence top at M, so the holes' masses may differ from these."], "on_the_method": {"known_error": "We have no test on bands as narrow as its holes', whose masses depend strongly on the functional, and whose real carriers often hop as small polarons."}}, "run_times": {"this_property": ["r²SCAN single point with band energies, 3 runs (14 atoms, 36 k-points): from 8 s (bands at 38 k-points) to 15 s (bands at 45 k-points) on 4 vCPUs (Intel Xeon), summing to 36 s.", "r²SCAN single point with band energies, 4 runs (14 atoms, 36 k-points): from 9 s (bands at 214 k-points) to 19 s (bands at 320 k-points) on 16 vCPUs (Intel Xeon), summing to 53 s.", "BoltzTraP2, band interpolation and Boltzmann transport (14 atoms, 5 bands, 521 irreducible k-points): 15 s on 4 vCPUs (Intel Xeon).", "Together these used 18 vCPU-minutes."]}}